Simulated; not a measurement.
{"formula": "CoSb3", "space_group": "Im-3", "property": "the elastic constants, and the bulk, shear and Young's moduli", "method": {"name": "small strains, starting from the crystal as relaxed in optB88-vdW", "program": "VASP 6.6.1", "run_in": "optB88-vdW", "as_run": ["VASP strained the relaxed crystal, in optB88-vdW."], "in_general": "The cell is strained slightly along each independent direction, its atoms are relaxed, and the elastic constants are read from the stresses, in the ground state's own method and magnetic order. The moduli are Hill's means for a dense polycrystal at 0 K. They say how a perfect crystal gives at first, and nothing of when it yields or breaks. Our DFT code, VASP or ABINIT gives the forces and stresses, and our own scripts fit the constants to them. Outside our DFT code they also relax the atoms, and they correct VASP's stress for its cutoff."}, "notes": ["VASP strained the relaxed crystal, in optB88-vdW."], "values": {"bulk_modulus_in_GPa": 83, "shear_modulus_in_GPa": 57, "Young's_modulus_in_GPa": 139}, "structure": {"cell": {"a": 9.135}, "sites": [["Co", "8c", 0.25, 0.25, 0.25], ["Sb", "24g", 0, 0.1588, 0.3333]], "relaxed_in": "optB88-vdW", "starting_structure": "a measured one from the Crystallography Open Database"}, "notes_on_the_results": {"notes": ["Elastic constants in GPa (atoms relaxed under strains of about 2%): C₁₁ = 179, C₁₂ = 35.5, C₄₄ = 48.6.", "A polycrystal, by Hill's mean: bulk modulus 83.4 GPa, shear modulus 56.8 GPa, Young's modulus 139 GPa, Poisson's ratio 0.22."]}, "run_times": {"this_calculation": ["The learned potential PET-OMat, finite-difference Hessian to precondition DFT's relaxation, 2 runs (16 atoms): 8 to 9 s each on 4 vCPUs (Intel Xeon).", "VASP, optB88-vdW relaxation in a fixed cell for the elastic constants, 2 runs (16 atoms, 8×8×8 k-mesh): 67 min (5 steps) and 71 min (4 steps) on 32 vCPUs.", "Together these used 74 vCPU-hours."]}}